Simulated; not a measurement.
{"formula": "K2CeBr4Cl2", "space_group": "C2/m", "property": "spin–orbit splittings at the band edges", "method": {"name": "r²SCAN with spin–orbit coupling", "program": "dft", "known_error": "In our tests on 11 semiconductors with no atom heavier than tellurium, r²SCAN's split-off energies were typically 5% under the measured ones (in Carrier and Wei, arXiv:cond-mat/0403409), while its gaps are usually too narrow, and its spin splittings have had only one test against measurement (Sakano et al., arXiv:1205.3005)."}, "notes": ["The bands, and so the gap, were made self-consistent with spin–orbit coupling, with no atom moved.", "The crystal has an inversion, which with time reversal keeps every level twofold, so no band's spins are split.", "Coordinates of k are in the reciprocal axes of the conventional cell.", "The remaining notes are on the crystal's structure and ground state.", "The gap of a halide in r²SCAN+rVV10 is typically 25 to 35% too narrow, by our tests."], "structure": {"cell": {"a": 12.717, "b": 7.543, "c": 7.655, "beta": 126.91}, "sites": [["K", "4i", 0.2459, 0, 0.7529], ["Ce", "2a", 0, 0, 0], ["Br", "8j", 0.0462, 0.2565, 0.2987], ["Cl", "4i", 0.2484, 0, 0.1621]], "relaxed_in": "r²SCAN+rVV10", "starting_structure": "a calculated one, made by putting other elements into a structure from the Materials Project or the Crystallography Open Database and relaxing it with the learned potential PET-OMat"}, "values": {"r²SCAN_gap_without_the_coupling_eV": 1.46, "r²SCAN_gap_with_the_coupling_eV": 1.38, "valence_top_at": "near k = (0.33, 0, 0)", "conduction_bottom_at": "near k = (0, 0.67, 0)", "valence_spin_splitting_meV": 0, "valence_spin_splitting_coefficient_α_eV_Å": 0, "conduction_spin_splitting_meV": 0, "conduction_spin_splitting_coefficient_α_eV_Å": 0}, "ground_state": {"method": "r²SCAN+rVV10", "program": "dft", "energy_above_hull_meV_per_atom": 25, "magnetic_order": "none"}, "notes_on_the_results": {"notes": ["Without the coupling, neither edge is a threefold level that lies clear of the other bands, so no split-off energy is given."]}, "run_times": {"this_property": ["r²SCAN single point, 2 runs (9 atoms): 9 s (3×3×3 k-mesh) and 21 s (5×5×5 k-mesh) on 4 vCPUs (Intel Xeon).", "r²SCAN single point with band energies, 2 runs (9 atoms, 3×3×3 k-mesh): 10 s (bands at 5 k-points) and 18 s (bands at 77 k-points) on 4 vCPUs (Intel Xeon).", "r²SCAN+SOC single point with band energies (9 atoms, 3×3×3 k-mesh, with a search for the band edges over many further k-points): 13 s on 16 vCPUs (Intel Xeon).", "Together these used 7.3 vCPU-minutes."]}}